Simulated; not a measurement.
{"formula": "Sr2Ag3ZnIn4", "space_group": "P-4m2", "property": "plasma frequency and Fermi velocity", "method": {"name": "r²SCAN", "program": "The DFT code and BoltzTraP2 26.3.1", "known_error": "In our tests on 28 metals, its plasma frequencies missed the measured ones by 13% in the median and were mostly too high, most of all in the magnets Fe and FeSn, at 1.7 and 2.6 times the measured."}, "notes": ["BoltzTraP2 interpolated the bands from 1350 irreducible k-points. The sums over the Fermi surface are at 300 K, without spin–orbit coupling. The plasma frequency is Drude's, unscreened. All electrons are taken to have one mean free path λ, which isn't calculated. Correlations that make electrons heavier are left out."], "structure": {"cell": {"a": 4.661, "c": 11.557}, "sites": [["Sr", "2g", 0, 0.5, 0.2434], ["Ag", "1a", 0, 0, 0], ["Ag", "2g", 0, 0.5, 0.6385], ["Zn", "1b", 0.5, 0.5, 0], ["In", "1c", 0.5, 0.5, 0.5], ["In", "1d", 0, 0, 0.5], ["In", "2g", 0, 0.5, 0.8746]], "relaxed_in": "r²SCAN", "starting_structure": "a calculated one from the Alexandria database"}, "values": {"plasma_frequency_eV": 5.25, "rms_fermi_velocity_1e5_m_per_s": 7.79, "resistivity_times_mean_free_path_1e-16_ohm_m2": 14.4, "lowest_plasma_frequency_eV": 3.94, "highest_plasma_frequency_eV": 5.79, "resistivity_times_mean_free_path_along_best_axis_1e-16_ohm_m2": 11.7, "resistivity_times_mean_free_path_along_worst_axis_1e-16_ohm_m2": 26.3}, "ground_state": {"method": "r²SCAN", "program": "dft", "energy_above_hull_meV_per_atom": 47, "magnetic_order": "none"}, "notes_on_the_results": {"notes": ["The plasma frequency is 5.79 eV in the ab plane and 3.94 along c, with a root mean square of 5.25. On their own k-mesh, these sums have 0.44 states per eV and atom at the Fermi level.", "The resistivity times λ is 11.7 × 10⁻¹⁶ Ω m² in the ab plane and 26.3 along c, with a harmonic mean of 14.4."]}, "run_times": {"this_property": ["r²SCAN single point with band energies (10 atoms, 196 k-points, bands at 40 k-points): 29 s on 4 vCPUs (AMD EPYC).", "r²SCAN single point with band energies, 8 runs (10 atoms, 196 k-points): from 14 s (bands at 92 k-points) to 76 s (bands at 1,350 k-points) on 16 vCPUs (AMD EPYC), summing to 5.1 min.", "BoltzTraP2, band interpolation and Boltzmann transport, 5 runs (10 atoms, 7 bands): from 7 s (216 irreducible k-points) to 20 s (1,350 irreducible k-points) on 4 vCPUs (AMD EPYC), summing to 58 s.", "Together these used 88 vCPU-minutes."]}}